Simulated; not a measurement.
{"formula": "Cu3Ga2(SeO3)6", "space_group": "P2_1/c", "property": "infrared spectrum", "method": {"name": "r²SCAN, from the harmonic vibrations at Γ and the Born charges, with those charges from Berry phases, and with the electronic permittivity in HSE06", "program": "dft", "known_error": "In our tests of r²SCAN on 200 measured infrared and Raman lines of 41 crystals, half of the frequencies were within 1.6% and nine in ten within 7%, soft ones worst, but no intensity was compared with a measurement; none of those tests was on a magnet."}, "notes": ["In our tests HSE06's electronic permittivity was 5% below the measured one in MnO, and 7 to 25% below PBEsol+U's in four oxides.", "By symmetry, the optical modes are 42Ag + 42Bg, seen in Raman spectra alone; and 44Au + 43Bu, seen in infrared spectra alone.", "Only a few kinds of bond are examined in naming a mode's motion, so it may also stretch others.", "The lines are at their harmonic, transverse frequencies. Stability away from Γ wasn't calculated. Intensities are areas, averaged over directions and for a mole of the formula as it's written. A relative one has the largest as 100, and is null where symmetry forbids the line. Brackets give the direction of the field that is absorbed. Only the main shares of the kinetic energy are given.", "The remaining notes are on the crystal's structure and ground state.", "r²SCAN can choose the wrong magnetic order, or give one to a crystal that really has none."], "caution": "The crystal's structure or ground state is in some doubt; see the notes after the results.", "structure": {"cell": {"a": 12.279, "b": 8.19, "c": 7.605, "beta": 95.84}, "sites": [["Cu", "2a", 0, 0, 0], ["Cu", "4e", 0.1206, 0.1243, 0.3681], ["Ga", "4e", 0.3254, 0.5064, 0.1342], ["Se", "4e", 0.1069, 0.6885, 0.1877], ["Se", "4e", 0.2866, 0.0972, 0.0517], ["Se", "4e", 0.4561, 0.698, 0.862], ["O", "4e", -0.0009, 0.7335, 0.5427], ["O", "4e", 0.017, 0.5362, 0.2451], ["O", "4e", 0.1781, 0.0323, 0.154], ["O", "4e", 0.177, 0.594, 0.0364], ["O", "4e", 0.2465, 0.0171, 0.8496], ["O", "4e", 0.2498, 0.1985, 0.5126], ["O", "4e", 0.3673, 0.7331, 0.1913], ["O", "4e", 0.3869, 0.526, 0.9116], ["O", "4e", 0.4463, 0.1107, 0.756]], "relaxed_in": "r²SCAN", "starting_structure": "a measured one from the Crystallography Open Database"}, "values": {"infrared_active_lines": 87, "strongest_line_cm-1": 697, "its_intensity_km_per_mol": 3060, "total_intensity_km_per_mol": 16463, "highest_polar_longitudinal_frequency_cm-1": 854, "lines": [{"frequency_cm-1": 63, "symmetry": "Au (∥ b)", "relative_intensity": 0, "raman_active": false, "kinetic_energy": "Cu 35%, O 34%, Se 21%"}, {"frequency_cm-1": 64, "symmetry": "Ag", "relative_intensity": null, "raman_active": true, "kinetic_energy": "Se 37%, O 27%, Ga 21%"}, {"frequency_cm-1": 64, "symmetry": "Bg", "relative_intensity": null, "raman_active": true, "kinetic_energy": "O 29%, Cu 29%, Se 27%"}, {"frequency_cm-1": 71, "symmetry": "Au (∥ b)", "relative_intensity": 0, "raman_active": false, "kinetic_energy": "Se 43%, O 28%, Cu 17%", "motion": "shifts SeO₃ groups"}, {"frequency_cm-1": 72, "symmetry": "Bu (⊥ b)", "relative_intensity": 0, "raman_active": false, "kinetic_energy": "Se 46%, O 28%, Cu 17%", "motion": "shifts SeO₃ groups"}, {"frequency_cm-1": 80, "symmetry": "Ag", "relative_intensity": null, "raman_active": true, "kinetic_energy": "Se 47%, O 31%", "motion": "shifts SeO₃ groups"}, {"frequency_cm-1": 80, "symmetry": "Bg", "relative_intensity": null, "raman_active": true, "kinetic_energy": "Se 42%, O 27%, Ga 21%"}, {"frequency_cm-1": 86, "symmetry": "Au (∥ b)", "relative_intensity": 0, "raman_active": false, "kinetic_energy": "Cu 40%, Se 27%, O 25%"}, {"frequency_cm-1": 86, "symmetry": "Bg", "relative_intensity": null, "raman_active": true, "kinetic_energy": "O 54%, Se 31%"}, {"frequency_cm-1": 90, "symmetry": "Ag", "relative_intensity": null, "raman_active": true, "kinetic_energy": "Cu 45%, Se 31%, O 21%"}, {"frequency_cm-1": 94, "symmetry": "Bu (⊥ b)", "relative_intensity": 2, "raman_active": false, "kinetic_energy": "Cu 49%, Se 28%, O 19%"}, {"frequency_cm-1": 98, "symmetry": "Au (∥ b)", "relative_intensity": 0, "raman_active": false, "kinetic_energy": "Cu 49%, Se 28%"}, {"frequency_cm-1": 99, "symmetry": "Bg", "relative_intensity": null, "raman_active": true, "kinetic_energy": "Se 51%, Cu 25%, O 23%", "motion": "shifts SeO₃ groups"}, {"frequency_cm-1": 100, "symmetry": "Ag", "relative_intensity": null, "raman_active": true, "kinetic_energy": "Se 41%, Cu 38%, O 18%"}, {"frequency_cm-1": 104, "symmetry": "Bu (⊥ b)", "relative_intensity": 0, "raman_active": false, "kinetic_energy": "Se 35%, O 34%, Cu 27%"}, {"frequency_cm-1": 104, "symmetry": "Bg", "relative_intensity": null, "raman_active": true, "kinetic_energy": "Se 31%, Cu 30%, O 25%"}, {"frequency_cm-1": 105, "symmetry": "Au (∥ b)", "relative_intensity": 0, "raman_active": false, "kinetic_energy": "Se 49%, O 23%, Cu 20%", "motion": "shifts SeO₃ groups"}, {"frequency_cm-1": 109, "symmetry": "Bg", "relative_intensity": null, "raman_active": true, "kinetic_energy": "Se 58%, O 31%", "motion": "shifts SeO₃ groups"}, {"frequency_cm-1": 111, "symmetry": "Au (∥ b)", "relative_intensity": 0, "raman_active": false, "kinetic_energy": "O 49%, Cu 31%, Se 20%"}, {"frequency_cm-1": 111, "symmetry": "Ag", "relative_intensity": null, "raman_active": true, "kinetic_energy": "Se 57%, O 22%", "motion": "shifts SeO₃ groups"}, {"frequency_cm-1": 112, "symmetry": "Bu (⊥ b)", "relative_intensity": 0, "raman_active": false, "kinetic_energy": "Cu 37%, Se 37%, O 22%"}, {"frequency_cm-1": 123, "symmetry": "Au (∥ b)", "relative_intensity": 0, "raman_active": false, "kinetic_energy": "Se 54%, O 29%", "motion": "shifts SeO₃ groups"}, {"frequency_cm-1": 123, "symmetry": "Bu (⊥ b)", "relative_intensity": 1, "raman_active": false, "kinetic_energy": "Se 56%, O 31%", "motion": "shifts SeO₃ groups"}, {"frequency_cm-1": 126, "symmetry": "Ag", "relative_intensity": null, "raman_active": true, "kinetic_energy": "Se 59%, O 22%, Cu 18%", "motion": "shifts SeO₃ groups"}, {"frequency_cm-1": 126, "symmetry": "Bg", "relative_intensity": null, "raman_active": true, "kinetic_energy": "Se 50%, O 29%, Cu 19%", "motion": "shifts SeO₃ groups"}, {"frequency_cm-1": 128, "symmetry": "Bu (⊥ b)", "relative_intensity": 0, "raman_active": false, "kinetic_energy": "Se 47%, Cu 25%, O 21%", "motion": "shifts SeO₃ groups"}, {"frequency_cm-1": 131, "symmetry": "Ag", "relative_intensity": null, "raman_active": true, "kinetic_energy": "Se 48%, O 35%", "motion": "shifts SeO₃ groups"}, {"frequency_cm-1": 133, "symmetry": "Au (∥ b)", "relative_intensity": 0, "raman_active": false, "kinetic_energy": "Se 51%, O 31%", "motion": "shifts SeO₃ groups"}, {"frequency_cm-1": 134, "symmetry": "Bg", "relative_intensity": null, "raman_active": true, "kinetic_energy": "Se 52%, O 28%", "motion": "shifts SeO₃ groups"}, {"frequency_cm-1": 137, "symmetry": "Bu (⊥ b)", "relative_intensity": 0, "raman_active": false, "kinetic_energy": "Cu 56%, Se 33%"}, {"frequency_cm-1": 140, "symmetry": "Bg", "relative_intensity": null, "raman_active": true, "kinetic_energy": "Se 42%, O 38%, Ga 16%"}, {"frequency_cm-1": 142, "symmetry": "Ag", "relative_intensity": null, "raman_active": true, "kinetic_energy": "Se 53%, O 34%", "motion": "shifts SeO₃ groups"}, {"frequency_cm-1": 151, "symmetry": "Au (∥ b)", "relative_intensity": 0, "raman_active": false, "kinetic_energy": "Se 35%, Cu 28%, O 27%"}, {"frequency_cm-1": 151, "symmetry": "Ag", "relative_intensity": null, "raman_active": true, "kinetic_energy": "Se 69%, O 25%", "motion": "shifts SeO₃ groups"}, {"frequency_cm-1": 152, "symmetry": "Bg", "relative_intensity": null, "raman_active": true, "kinetic_energy": "O 42%, Se 33%, Ga 18%"}, {"frequency_cm-1": 156, "symmetry": "Bu (⊥ b)", "relative_intensity": 4, "raman_active": false, "kinetic_energy": "Ga 43%, Se 28%, O 25%"}, {"frequency_cm-1": 159, "symmetry": "Au (∥ b)", "relative_intensity": 2, "raman_active": false, "kinetic_energy": "Se 57%, O 26%, Cu 15%", "motion": "shifts SeO₃ groups"}, {"frequency_cm-1": 159, "symmetry": "Au (∥ b)", "relative_intensity": 0, "raman_active": false, "kinetic_energy": "Se 47%, O 23%, Ga 18%"}, {"frequency_cm-1": 163, "symmetry": "Ag", "relative_intensity": null, "raman_active": true, "kinetic_energy": "O 46%, Cu 30%, Se 18%"}, {"frequency_cm-1": 163, "symmetry": "Bg", "relative_intensity": null, "raman_active": true, "kinetic_energy": "Se 54%, O 28%", "motion": "shifts SeO₃ groups"}, {"frequency_cm-1": 164, "symmetry": "Bu (⊥ b)", "relative_intensity": 1, "raman_active": false, "kinetic_energy": "Cu 36%, Se 31%, O 31%"}, {"frequency_cm-1": 168, "symmetry": "Bu (⊥ b)", "relative_intensity": 0, "raman_active": false, "kinetic_energy": "Se 51%, O 27%", "motion": "shifts SeO₃ groups"}, {"frequency_cm-1": 175, "symmetry": "Au (∥ b)", "relative_intensity": 0, "raman_active": false, "kinetic_energy": "Cu 54%, O 33%"}, {"frequency_cm-1": 178, "symmetry": "Ag", "relative_intensity": null, "raman_active": true, "kinetic_energy": "Se 53%, O 26%", "motion": "shifts SeO₃ groups"}, {"frequency_cm-1": 179, "symmetry": "Bu (⊥ b)", "relative_intensity": 1, "raman_active": false, "kinetic_energy": "O 59%, Se 26%"}, {"frequency_cm-1": 181, "symmetry": "Bg", "relative_intensity": null, "raman_active": true, "kinetic_energy": "O 55%, Se 36%"}, {"frequency_cm-1": 184, "symmetry": "Ag", "relative_intensity": null, "raman_active": true, "kinetic_energy": "O 43%, Se 40%", "motion": "shifts SeO₃ groups"}, {"frequency_cm-1": 190, "symmetry": "Bu (⊥ b)", "relative_intensity": 0, "raman_active": false, "kinetic_energy": "O 46%, Se 39%"}, {"frequency_cm-1": 193, "symmetry": "Bg", "relative_intensity": null, "raman_active": true, "kinetic_energy": "Se 43%, O 39%, Ga 15%", "motion": "shifts SeO₃ groups"}, {"frequency_cm-1": 194, "symmetry": "Au (∥ b)", "relative_intensity": 2, "raman_active": false, "kinetic_energy": "O 48%, Se 34%"}, {"frequency_cm-1": 195, "symmetry": "Ag", "relative_intensity": null, "raman_active": true, "kinetic_energy": "O 35%, Se 34%, Ga 25%"}, {"frequency_cm-1": 199, "symmetry": "Au (∥ b)", "relative_intensity": 2, "raman_active": false, "kinetic_energy": "O 64%, Se 16%", "motion": "turns SeO₃ groups"}, {"frequency_cm-1": 203, "symmetry": "Bg", "relative_intensity": null, "raman_active": true, "kinetic_energy": "O 48%, Se 30%, Cu 17%"}, {"frequency_cm-1": 205, "symmetry": "Bu (⊥ b)", "relative_intensity": 0, "raman_active": false, "kinetic_energy": "Cu 44%, O 42%"}, {"frequency_cm-1": 207, "symmetry": "Ag", "relative_intensity": null, "raman_active": true, "kinetic_energy": "O 61%, Ga 20%, Se 18%", "motion": "turns SeO₃ groups"}, {"frequency_cm-1": 208, "symmetry": "Bg", "relative_intensity": null, "raman_active": true, "kinetic_energy": "Ga 50%, O 26%, Se 19%"}, {"frequency_cm-1": 209, "symmetry": "Au (∥ b)", "relative_intensity": 0, "raman_active": false, "kinetic_energy": "O 51%, Cu 30%"}, {"frequency_cm-1": 211, "symmetry": "Bu (⊥ b)", "relative_intensity": 1, "raman_active": false, "kinetic_energy": "O 64%, Ga 20%"}, {"frequency_cm-1": 213, "symmetry": "Bu (⊥ b)", "relative_intensity": 3, "raman_active": false, "kinetic_energy": "O 46%, Se 26%, Ga 21%"}, {"frequency_cm-1": 214, "symmetry": "Au (∥ b)", "relative_intensity": 5, "raman_active": false, "kinetic_energy": "Ga 50%, Se 25%, O 23%"}, {"frequency_cm-1": 225, "symmetry": "Bu (⊥ b)", "relative_intensity": 0, "raman_active": false, "kinetic_energy": "Cu 39%, O 35%"}, {"frequency_cm-1": 226, "symmetry": "Ag", "relative_intensity": null, "raman_active": true, "kinetic_energy": "O 55%, Ga 35%"}, {"frequency_cm-1": 227, "symmetry": "Bg", "relative_intensity": null, "raman_active": true, "kinetic_energy": "O 54%, Ga 22%"}, {"frequency_cm-1": 229, "symmetry": "Bu (⊥ b)", "relative_intensity": 0, "raman_active": false, "kinetic_energy": "Cu 31%, Se 28%, O 22%"}, {"frequency_cm-1": 231, "symmetry": "Au (∥ b)", "relative_intensity": 0, "raman_active": false, "kinetic_energy": "Se 38%, O 31%, Cu 30%"}, {"frequency_cm-1": 232, "symmetry": "Ag", "relative_intensity": null, "raman_active": true, "kinetic_energy": "O 66%, Se 16%", "motion": "turns SeO₃ groups"}, {"frequency_cm-1": 235, "symmetry": "Au (∥ b)", "relative_intensity": 5, "raman_active": false, "kinetic_energy": "O 76%"}, {"frequency_cm-1": 241, "symmetry": "Ag", "relative_intensity": null, "raman_active": true, "kinetic_energy": "O 53%, Ga 25%"}, {"frequency_cm-1": 241, "symmetry": "Au (∥ b)", "relative_intensity": 2, "raman_active": false, "kinetic_energy": "Cu 39%, O 37%, Se 23%"}, {"frequency_cm-1": 249, "symmetry": "Bg", "relative_intensity": null, "raman_active": true, "kinetic_energy": "O 54%, Ga 19%, Cu 18%"}, {"frequency_cm-1": 251, "symmetry": "Bu (⊥ b)", "relative_intensity": 0, "raman_active": false, "kinetic_energy": "O 41%, Cu 29%, Se 22%"}, {"frequency_cm-1": 253, "symmetry": "Au (∥ b)", "relative_intensity": 0, "raman_active": false, "kinetic_energy": "O 41%, Ga 39%"}, {"frequency_cm-1": 256, "symmetry": "Ag", "relative_intensity": null, "raman_active": true, "kinetic_energy": "O 47%, Cu 24%, Se 15%"}, {"frequency_cm-1": 257, "symmetry": "Bg", "relative_intensity": null, "raman_active": true, "kinetic_energy": "O 68%, Se 21%", "motion": "turns SeO₃ groups"}, {"frequency_cm-1": 269, "symmetry": "Bu (⊥ b)", "relative_intensity": 5, "raman_active": false, "kinetic_energy": "O 75%", "motion": "turns SeO₃ groups"}, {"frequency_cm-1": 270, "symmetry": "Ag", "relative_intensity": null, "raman_active": true, "kinetic_energy": "O 84%", "motion": "turns SeO₃ groups"}, {"frequency_cm-1": 277, "symmetry": "Bu (⊥ b)", "relative_intensity": 30, "raman_active": false, "kinetic_energy": "O 63%, Ga 32%"}, {"frequency_cm-1": 280, "symmetry": "Bg", "relative_intensity": null, "raman_active": true, "kinetic_energy": "O 59%, Ga 32%"}, {"frequency_cm-1": 282, "symmetry": "Au (∥ b)", "relative_intensity": 3, "raman_active": false, "kinetic_energy": "O 72%, Cu 18%", "motion": "turns SeO₃ groups"}, {"frequency_cm-1": 285, "symmetry": "Ag", "relative_intensity": null, "raman_active": true, "kinetic_energy": "O 84%", "motion": "turns SeO₃ groups"}, {"frequency_cm-1": 292, "symmetry": "Bg", "relative_intensity": null, "raman_active": true, "kinetic_energy": "O 86%", "motion": "turns SeO₃ groups"}, {"frequency_cm-1": 293, "symmetry": "Bg", "relative_intensity": null, "raman_active": true, "kinetic_energy": "O 52%, Cu 25%, Se 20%"}, {"frequency_cm-1": 293, "symmetry": "Bu (⊥ b)", "relative_intensity": 1, "raman_active": false, "kinetic_energy": "O 70%", "motion": "turns SeO₃ groups"}, {"frequency_cm-1": 296, "symmetry": "Au (∥ b)", "relative_intensity": 0, "raman_active": false, "kinetic_energy": "O 68%"}, {"frequency_cm-1": 307, "symmetry": "Ag", "relative_intensity": null, "raman_active": true, "kinetic_energy": "O 80%"}, {"frequency_cm-1": 309, "symmetry": "Au (∥ b)", "relative_intensity": 0, "raman_active": false, "kinetic_energy": "O 71%"}, {"frequency_cm-1": 310, "symmetry": "Bu (⊥ b)", "relative_intensity": 3, "raman_active": false, "kinetic_energy": "O 76%"}, {"frequency_cm-1": 310, "symmetry": "Ag", "relative_intensity": null, "raman_active": true, "kinetic_energy": "O 61%, Se 20%, Cu 16%"}, {"frequency_cm-1": 317, "symmetry": "Bu (⊥ b)", "relative_intensity": 4, "raman_active": false, "kinetic_energy": "O 66%, Se 16%"}, {"frequency_cm-1": 318, "symmetry": "Bg", "relative_intensity": null, "raman_active": true, "kinetic_energy": "O 63%, Se 19%"}, {"frequency_cm-1": 318, "symmetry": "Au (∥ b)", "relative_intensity": 16, "raman_active": false, "kinetic_energy": "O 44%, Cu 26%, Se 21%"}, {"frequency_cm-1": 323, "symmetry": "Au (∥ b)", "relative_intensity": 0, "raman_active": false, "kinetic_energy": "O 77%"}, {"frequency_cm-1": 327, "symmetry": "Bu (⊥ b)", "relative_intensity": 0, "raman_active": false, "kinetic_energy": "O 73%"}, {"frequency_cm-1": 331, "symmetry": "Ag", "relative_intensity": null, "raman_active": true, "kinetic_energy": "O 94%"}, {"frequency_cm-1": 335, "symmetry": "Bu (⊥ b)", "relative_intensity": 11, "raman_active": false, "kinetic_energy": "O 85%"}, {"frequency_cm-1": 342, "symmetry": "Ag", "relative_intensity": null, "raman_active": true, "kinetic_energy": "O 87%"}, {"frequency_cm-1": 348, "symmetry": "Bg", "relative_intensity": null, "raman_active": true, "kinetic_energy": "O 93%"}, {"frequency_cm-1": 362, "symmetry": "Ag", "relative_intensity": null, "raman_active": true, "kinetic_energy": "O 78%"}, {"frequency_cm-1": 363, "symmetry": "Bg", "relative_intensity": null, "raman_active": true, "kinetic_energy": "O 89%", "motion": "bends SeO₃ groups"}, {"frequency_cm-1": 363, "symmetry": "Au (∥ b)", "relative_intensity": 0, "raman_active": false, "kinetic_energy": "O 93%", "motion": "bends SeO₃ groups"}, {"frequency_cm-1": 390, "symmetry": "Bg", "relative_intensity": null, "raman_active": true, "kinetic_energy": "O 90%", "motion": "bends SeO₃ groups"}, {"frequency_cm-1": 407, "symmetry": "Bu (⊥ b)", "relative_intensity": 2, "raman_active": false, "kinetic_energy": "O 82%", "motion": "stretches Ga–O"}, {"frequency_cm-1": 409, "symmetry": "Au (∥ b)", "relative_intensity": 3, "raman_active": false, "kinetic_energy": "O 81%", "motion": "bends SeO₃ groups"}, {"frequency_cm-1": 410, "symmetry": "Bg", "relative_intensity": null, "raman_active": true, "kinetic_energy": "O 87%", "motion": "turns SeO₃ groups"}, {"frequency_cm-1": 411, "symmetry": "Ag", "relative_intensity": null, "raman_active": true, "kinetic_energy": "O 80%", "motion": "stretches Cu–O"}, {"frequency_cm-1": 422, "symmetry": "Au (∥ b)", "relative_intensity": 5, "raman_active": false, "kinetic_energy": "O 81%"}, {"frequency_cm-1": 423, "symmetry": "Ag", "relative_intensity": null, "raman_active": true, "kinetic_energy": "O 82%", "motion": "bends SeO₃ groups"}, {"frequency_cm-1": 425, "symmetry": "Bg", "relative_intensity": null, "raman_active": true, "kinetic_energy": "O 80%"}, {"frequency_cm-1": 425, "symmetry": "Bu (⊥ b)", "relative_intensity": 0, "raman_active": false, "kinetic_energy": "O 79%", "motion": "bends SeO₃ groups"}, {"frequency_cm-1": 431, "symmetry": "Au (∥ b)", "relative_intensity": 8, "raman_active": false, "kinetic_energy": "O 79%, Cu 16%", "motion": "turns SeO₃ groups"}, {"frequency_cm-1": 433, "symmetry": "Bu (⊥ b)", "relative_intensity": 5, "raman_active": false, "kinetic_energy": "O 78%, Cu 19%", "motion": "turns SeO₃ groups"}, {"frequency_cm-1": 464, "symmetry": "Ag", "relative_intensity": null, "raman_active": true, "kinetic_energy": "O 91%", "motion": "bends SeO₃ groups"}, {"frequency_cm-1": 469, "symmetry": "Bg", "relative_intensity": null, "raman_active": true, "kinetic_energy": "O 94%", "motion": "bends SeO₃ groups"}, {"frequency_cm-1": 474, "symmetry": "Bu (⊥ b)", "relative_intensity": 10, "raman_active": false, "kinetic_energy": "O 86%", "motion": "bends SeO₃ groups"}, {"frequency_cm-1": 474, "symmetry": "Au (∥ b)", "relative_intensity": 1, "raman_active": false, "kinetic_energy": "O 87%", "motion": "bends SeO₃ groups"}, {"frequency_cm-1": 477, "symmetry": "Ag", "relative_intensity": null, "raman_active": true, "kinetic_energy": "O 90%", "motion": "bends SeO₃ groups"}, {"frequency_cm-1": 478, "symmetry": "Bu (⊥ b)", "relative_intensity": 6, "raman_active": false, "kinetic_energy": "O 89%", "motion": "bends SeO₃ groups"}, {"frequency_cm-1": 480, "symmetry": "Au (∥ b)", "relative_intensity": 0, "raman_active": false, "kinetic_energy": "O 87%", "motion": "bends SeO₃ groups"}, {"frequency_cm-1": 486, "symmetry": "Bg", "relative_intensity": null, "raman_active": true, "kinetic_energy": "O 86%", "motion": "bends SeO₃ groups"}, {"frequency_cm-1": 494, "symmetry": "Ag", "relative_intensity": null, "raman_active": true, "kinetic_energy": "O 84%", "motion": "bends SeO₃ groups"}, {"frequency_cm-1": 498, "symmetry": "Au (∥ b)", "relative_intensity": 4, "raman_active": false, "kinetic_energy": "O 87%", "motion": "bends SeO₃ groups"}, {"frequency_cm-1": 501, "symmetry": "Bg", "relative_intensity": null, "raman_active": true, "kinetic_energy": "O 84%", "motion": "bends SeO₃ groups"}, {"frequency_cm-1": 505, "symmetry": "Bu (⊥ b)", "relative_intensity": 54, "raman_active": false, "kinetic_energy": "O 81%", "motion": "bends SeO₃ groups"}, {"frequency_cm-1": 509, "symmetry": "Bg", "relative_intensity": null, "raman_active": true, "kinetic_energy": "O 86%", "motion": "bends SeO₃ groups"}, {"frequency_cm-1": 515, "symmetry": "Bu (⊥ b)", "relative_intensity": 1, "raman_active": false, "kinetic_energy": "O 86%", "motion": "bends SeO₃ groups"}, {"frequency_cm-1": 524, "symmetry": "Au (∥ b)", "relative_intensity": 1, "raman_active": false, "kinetic_energy": "O 85%", "motion": "bends SeO₃ groups"}, {"frequency_cm-1": 530, "symmetry": "Ag", "relative_intensity": null, "raman_active": true, "kinetic_energy": "O 83%, Se 16%", "motion": "bends SeO₃ groups"}, {"frequency_cm-1": 534, "symmetry": "Bg", "relative_intensity": null, "raman_active": true, "kinetic_energy": "O 84%", "motion": "bends SeO₃ groups"}, {"frequency_cm-1": 537, "symmetry": "Ag", "relative_intensity": null, "raman_active": true, "kinetic_energy": "O 79%", "motion": "bends SeO₃ groups"}, {"frequency_cm-1": 541, "symmetry": "Bu (⊥ b)", "relative_intensity": 11, "raman_active": false, "kinetic_energy": "O 79%, Se 15%", "motion": "bends SeO₃ groups"}, {"frequency_cm-1": 543, "symmetry": "Au (∥ b)", "relative_intensity": 7, "raman_active": false, "kinetic_energy": "O 79%, Se 15%", "motion": "bends SeO₃ groups"}, {"frequency_cm-1": 549, "symmetry": "Ag", "relative_intensity": null, "raman_active": true, "kinetic_energy": "O 85%", "motion": "bends SeO₃ groups"}, {"frequency_cm-1": 552, "symmetry": "Au (∥ b)", "relative_intensity": 0, "raman_active": false, "kinetic_energy": "O 80%", "motion": "bends SeO₃ groups"}, {"frequency_cm-1": 552, "symmetry": "Bg", "relative_intensity": null, "raman_active": true, "kinetic_energy": "O 81%", "motion": "bends SeO₃ groups"}, {"frequency_cm-1": 579, "symmetry": "Bu (⊥ b)", "relative_intensity": 7, "raman_active": false, "kinetic_energy": "O 85%", "motion": "bends SeO₃ groups"}, {"frequency_cm-1": 613, "symmetry": "Ag", "relative_intensity": null, "raman_active": true, "kinetic_energy": "O 87%", "motion": "stretches Se–O antisymmetrically"}, {"frequency_cm-1": 625, "symmetry": "Au (∥ b)", "relative_intensity": 14, "raman_active": false, "kinetic_energy": "O 87%", "motion": "stretches Se–O antisymmetrically"}, {"frequency_cm-1": 635, "symmetry": "Bu (⊥ b)", "relative_intensity": 37, "raman_active": false, "kinetic_energy": "O 87%", "motion": "stretches Se–O antisymmetrically"}, {"frequency_cm-1": 645, "symmetry": "Bu (⊥ b)", "relative_intensity": 5, "raman_active": false, "kinetic_energy": "O 85%", "motion": "stretches Se–O antisymmetrically"}, {"frequency_cm-1": 646, "symmetry": "Ag", "relative_intensity": null, "raman_active": true, "kinetic_energy": "O 85%", "motion": "stretches Se–O antisymmetrically"}, {"frequency_cm-1": 651, "symmetry": "Bg", "relative_intensity": null, "raman_active": true, "kinetic_energy": "O 87%", "motion": "stretches Se–O antisymmetrically"}, {"frequency_cm-1": 661, "symmetry": "Au (∥ b)", "relative_intensity": 37, "raman_active": false, "kinetic_energy": "O 86%", "motion": "stretches Se–O antisymmetrically"}, {"frequency_cm-1": 672, "symmetry": "Bg", "relative_intensity": null, "raman_active": true, "kinetic_energy": "O 85%", "motion": "stretches Se–O antisymmetrically"}, {"frequency_cm-1": 687, "symmetry": "Ag", "relative_intensity": null, "raman_active": true, "kinetic_energy": "O 86%", "motion": "stretches Se–O antisymmetrically"}, {"frequency_cm-1": 689, "symmetry": "Bg", "relative_intensity": null, "raman_active": true, "kinetic_energy": "O 86%", "motion": "stretches Se–O antisymmetrically"}, {"frequency_cm-1": 693, "symmetry": "Au (∥ b)", "relative_intensity": 27, "raman_active": false, "kinetic_energy": "O 85%", "motion": "stretches Se–O antisymmetrically"}, {"frequency_cm-1": 697, "symmetry": "Bu (⊥ b)", "relative_intensity": 100, "raman_active": false, "kinetic_energy": "O 86%", "motion": "stretches Se–O antisymmetrically"}, {"frequency_cm-1": 704, "symmetry": "Bg", "relative_intensity": null, "raman_active": true, "kinetic_energy": "O 88%", "motion": "stretches Se–O antisymmetrically"}, {"frequency_cm-1": 711, "symmetry": "Au (∥ b)", "relative_intensity": 13, "raman_active": false, "kinetic_energy": "O 86%", "motion": "stretches Se–O antisymmetrically"}, {"frequency_cm-1": 713, "symmetry": "Bu (⊥ b)", "relative_intensity": 8, "raman_active": false, "kinetic_energy": "O 86%", "motion": "stretches Se–O antisymmetrically"}, {"frequency_cm-1": 713, "symmetry": "Ag", "relative_intensity": null, "raman_active": true, "kinetic_energy": "O 85%, Se 15%", "motion": "stretches Se–O antisymmetrically"}, {"frequency_cm-1": 728, "symmetry": "Bg", "relative_intensity": null, "raman_active": true, "kinetic_energy": "O 85%, Se 15%", "motion": "stretches Se–O antisymmetrically"}, {"frequency_cm-1": 728, "symmetry": "Ag", "relative_intensity": null, "raman_active": true, "kinetic_energy": "O 88%", "motion": "stretches Se–O antisymmetrically"}, {"frequency_cm-1": 737, "symmetry": "Au (∥ b)", "relative_intensity": 0, "raman_active": false, "kinetic_energy": "O 88%", "motion": "stretches Se–O"}, {"frequency_cm-1": 741, "symmetry": "Bu (⊥ b)", "relative_intensity": 24, "raman_active": false, "kinetic_energy": "O 87%", "motion": "stretches Se–O antisymmetrically"}, {"frequency_cm-1": 757, "symmetry": "Ag", "relative_intensity": null, "raman_active": true, "kinetic_energy": "O 85%", "motion": "stretches Se–O antisymmetrically"}, {"frequency_cm-1": 778, "symmetry": "Au (∥ b)", "relative_intensity": 0, "raman_active": false, "kinetic_energy": "O 88%", "motion": "stretches Se–O"}, {"frequency_cm-1": 783, "symmetry": "Bu (⊥ b)", "relative_intensity": 8, "raman_active": false, "kinetic_energy": "O 86%", "motion": "stretches Se–O"}, {"frequency_cm-1": 788, "symmetry": "Bg", "relative_intensity": null, "raman_active": true, "kinetic_energy": "O 87%", "motion": "stretches Se–O"}, {"frequency_cm-1": 795, "symmetry": "Ag", "relative_intensity": null, "raman_active": true, "kinetic_energy": "O 90%", "motion": "stretches Se–O"}, {"frequency_cm-1": 795, "symmetry": "Bu (⊥ b)", "relative_intensity": 3, "raman_active": false, "kinetic_energy": "O 90%", "motion": "stretches Se–O"}, {"frequency_cm-1": 812, "symmetry": "Bg", "relative_intensity": null, "raman_active": true, "kinetic_energy": "O 89%", "motion": "stretches Se–O"}, {"frequency_cm-1": 815, "symmetry": "Au (∥ b)", "relative_intensity": 5, "raman_active": false, "kinetic_energy": "O 89%", "motion": "stretches Se–O"}, {"frequency_cm-1": 818, "symmetry": "Ag", "relative_intensity": null, "raman_active": true, "kinetic_energy": "O 92%", "motion": "stretches Se–O symmetrically"}, {"frequency_cm-1": 820, "symmetry": "Bg", "relative_intensity": null, "raman_active": true, "kinetic_energy": "O 91%", "motion": "stretches Se–O"}, {"frequency_cm-1": 825, "symmetry": "Au (∥ b)", "relative_intensity": 0, "raman_active": false, "kinetic_energy": "O 91%", "motion": "stretches Se–O symmetrically"}, {"frequency_cm-1": 829, "symmetry": "Bu (⊥ b)", "relative_intensity": 2, "raman_active": false, "kinetic_energy": "O 91%", "motion": "stretches Se–O symmetrically"}, {"frequency_cm-1": 834, "symmetry": "Au (∥ b)", "relative_intensity": 0, "raman_active": false, "kinetic_energy": "O 90%", "motion": "stretches Se–O"}, {"frequency_cm-1": 835, "symmetry": "Bg", "relative_intensity": null, "raman_active": true, "kinetic_energy": "O 90%", "motion": "stretches Se–O"}, {"frequency_cm-1": 839, "symmetry": "Bu (⊥ b)", "relative_intensity": 11, "raman_active": false, "kinetic_energy": "O 91%", "motion": "stretches Se–O"}, {"frequency_cm-1": 844, "symmetry": "Ag", "relative_intensity": null, "raman_active": true, "kinetic_energy": "O 92%", "motion": "stretches Se–O symmetrically"}]}, "ground_state": {"method": "r²SCAN", "program": "dft", "energy_above_hull_meV_per_atom": 0, "magnetic_order": "antiferromagnetic"}, "notes_on_the_results": {"notes": ["The Born charges, as means over directions and each element's atoms, are 1.97 for Cu, 3.85 for Ga, 2.89 for Se and −1.72 for O. A line's dipole needn't follow from the mean Born charges, since their principal values run from 1.33 to 2.59 for Cu, from 3.15 to 4.65 for Ga, from 1.77 to 3.77 for Se and from −3.30 to −0.65 for O.", "The remaining notes are on the crystal's structure and ground state.", "Without a U, the gap in r²SCAN of a compound with moments on an open d shell can be several times too narrow."]}, "run_times": {"this_property": ["r²SCAN finite-difference Γ-point phonons with their ground state (58 atoms, 36 k-points, spin-polarised): 2.3 h on 16 vCPUs (AMD EPYC).", "r²SCAN single point with Berry-phase polarisation, 88 runs (58 atoms, 75 k-points, spin-polarised): 2.3 to 12 min each on 16 vCPUs, summing to 5.9 h.", "HSE06 single point (58 atoms, 12 k-points, spin-polarised): 3.8 min on 16 vCPUs (Intel Xeon).", "HSE06 DFPT permittivity and Born charges with their ground state (58 atoms, 12 k-points, further k-points of its own for the field's response, spin-polarised): 40 min on 32 vCPUs (Intel Xeon).", "Together these used 154 vCPU-hours."]}}